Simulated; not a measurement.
{"reaction": "Sc(SiMe3)Cl2 → ScCl2 + SiMe3", "what": "Loss of SiMe3 from dichloro(trimethylsilyl)scandium as a radical, in the gas", "ligands": {"SiMe3": "trimethylsilyl"}, "about": "Each species is calculated as one uncharged molecule in vacuum, in its lowest form found, whatever its form in a real solid, liquid or vapour. Molecules are chosen to fill series, and some have never been made.", "series": ["Loss of SiMe3 from M(SiMe3)Cl2 as a radical, in the gas", "Loss of X from ScCl2X as a radical, in the gas", "Loss of SiMe3 from Sc(SiMe3)Z2 as a radical, in the gas"], "method": {"program": "The DFT code, in Gaussian basis sets, with all electrons and scalar relativity (X2C).", "structures": "Shapes, conformers and spins were searched with the learned potential OrbMol-v2. The lowest few of each spin were then relaxed in PBE0-D3(BJ), which also gave the harmonic vibrations. That used x2c-TZVPPall on C and H, and the energies' basis on other atoms.", "energies": "Single points on those structures, each with a search for lower electronic states, in x2c-TZVPPall (quadruple zeta from K on) with added diffuse functions, and with no counterpoise correction. Open shells are unrestricted, and so is a singlet where that lowers it. Each species has the spin that is lowest in ωB97M-V, which is the main method. ωB97M(2) is a double hybrid. Its second-order term can fail badly for a partly filled d shell, above all in the first row.", "CCSD(T)": "On restricted Hartree–Fock orbitals, in x2c-TZVPPall, plus MP2's change on going to x2c-QZVPPall with added diffuse functions. Hf to Hg instead have cc-pwCVTZ-PP and cc-pwCVQZ-PP, with core potentials. The valence is correlated, with any shells just under it, and the rest is frozen. It isn't extrapolated to a complete basis.", "thermal_terms": "An ideal gas at 1 bar, of rigid rotors with PBE0-D3(BJ)'s unscaled harmonic vibrations. The entropy of modes under about 100 cm⁻¹ is damped by Grimme's formula. Only one conformer counts, so entropies and free energies of floppy molecules are rough. All the methods share these terms, and the spin–orbit shift.", "charges_and_bond_orders": "Intrinsic charges and spin populations come from the DFT code's own form of intrinsic atomic orbitals, and bond orders are Wiberg–Mayer indices in similar orbitals.", "spin_orbit_coupling": "Only degenerate radicals' first-order lowering is counted, from their PBE0 orbitals, or for a free atom from the DFT code's built-in PBE atom."}, "check_against_measurements": "This reaction counts as unchecked, as the check had too few cases like it. On 30 measured transition metals' bond enthalpies (nearly all to F, Cl or methyl, and none of them to Zr or Hf), ωB97M-V is off by a mean of 18 kJ/mol (4.8%), and passes the marks that were set beforehand.", "check_of_the_search": "Of 139 random reactions that were searched again, with 2.5 times the effort and other random starts, 0 of 263 species and 2 of 32 saddles came out over 4 kJ/mol lower. The largest fall in a barrier was 41 kJ/mol (13%). The reaction enthalpies moved by a mean of 0.1 kJ/mol (0.04%). That leaves out 1 whose repeat hadn't ended.", "products_less_reactants": {"enthalpy_at_298_K_kJ_per_mol": {"ωB97M-V": 213.5, "PBE0-D3(BJ)": 208.2, "r²SCAN-D4": 199.8, "ωB97M(2)": 214.7, "CCSD(T)": 226.3}, "agreement": "The 5 values agree on its sign. They span 26 kJ/mol, or 12% of ωB97M-V's.", "its_parts_kJ_per_mol": {"ωB97M-V electronic energy": 219.1, "spin–orbit shift": 0.0, "PBE0-D3(BJ) zero-point energy": -3.9, "heating to 298 K": -1.8}, "PBE0-D3(BJ)_entropy_at_298_K_J_per_mol_K": 152, "ωB97M-V_Gibbs_energy_at_1_bar_kJ_per_mol": {"298 K": 168, "500 K": 134, "700 K": 101}, "D3(BJ)_dispersion's_part_of_PBE0's_value_kJ_per_mol": 12.3}, "the_broken_bond_in_PBE0-D3(BJ)": {"ligand": "SiMe3", "distances_Å": {"Sc–Si": 2.715}, "bond_order": 0.81, "relaxed_force_constant_N_per_m": 92, "ligand's_intrinsic_charge_e": -0.28, "ligand's_Bader_charge_e": -0.42, "electronic_energy_to_part_the_unrelaxed_fragments_kJ_per_mol": 216, "their_relaxation_afterwards_kJ_per_mol": {"the rest": 0, "the ligand": -3}}, "ceilings_on_the_rate": {"method": "A rough ceiling, as no path was searched: the equilibrium constant, times the rate at which the two products would rejoin if every collision of hard spheres 5 Å across did so, and at most kT/h. A barrier to rejoining, a change of spin or the need to line up makes the real rate lower, perhaps by powers of ten. It's the forward rate alone, in the high-pressure limit, so a small molecule at a reactor's pressure can be far slower, and a surface far faster. The rates aren't checked against measurements, and an error of 10 kJ/mol changes one 8-fold at 300 °C. The methods share their entropies, whose error can be tenfold too, and isn't in the spread.", "200 °C": {"log10_of_the_rate_per_s": {"ωB97M-V": -5.6, "PBE0-D3(BJ)": -5.0, "r²SCAN-D4": -4.1, "ωB97M(2)": -5.7, "CCSD(T)": -7.0}, "spread_across_methods_in_powers_of_ten": 2.9, "in_ωB97M-V": {"set_by": "the products' parting", "ΔH_kJ_per_mol": 211, "log10_of_the_prefactor_of_exp(−ΔH/RT)_per_s": 17.7}}, "300 °C": {"log10_of_the_rate_per_s": {"ωB97M-V": -1.4, "PBE0-D3(BJ)": -0.9, "r²SCAN-D4": -0.2, "ωB97M(2)": -1.5, "CCSD(T)": -2.6}, "spread_across_methods_in_powers_of_ten": 2.4, "in_ωB97M-V": {"set_by": "the products' parting", "ΔH_kJ_per_mol": 209, "log10_of_the_prefactor_of_exp(−ΔH/RT)_per_s": 17.7}}, "400 °C": {"log10_of_the_rate_per_s": {"ωB97M-V": 1.5, "PBE0-D3(BJ)": 1.9, "r²SCAN-D4": 2.6, "ωB97M(2)": 1.4, "CCSD(T)": 0.5}, "spread_across_methods_in_powers_of_ten": 2.1, "in_ωB97M-V": {"set_by": "the products' parting", "ΔH_kJ_per_mol": 208, "log10_of_the_prefactor_of_exp(−ΔH/RT)_per_s": 17.6}}}, "species": [{"species": "Sc(SiMe3)Cl2", "name": "dichloro(trimethylsilyl)scandium", "formula": "C3H9Cl2ScSi", "spin": "singlet", "starts_relaxed": {"by the learned potential": 24, "by DFT, until clearly higher": 2}, "in_PBE0-D3(BJ)": {"bonds_to_the_centre": [{"ligand": "SiMe3", "count": 1, "distances_Å": {"Sc–Si": 2.715}, "bond_order": 0.81, "relaxed_force_constant_N_per_m": 92, "ligand's_intrinsic_charge_e": -0.28}, {"ligand": "Cl", "count": 2, "distances_Å": {"Sc–Cl": 2.282}, "bond_order": 0.89, "relaxed_force_constant_N_per_m": 204, "ligand's_intrinsic_charge_e": -0.47}], "angles_degrees": {"Cl–Sc–Cl": [133], "Cl–Sc–Si": [112, 113]}, "centre's_charge_e": {"intrinsic": 1.22, "Bader": 1.82}, "dipole_moment_D": 1.22, "highest_filled_level_eV": -6.37, "orbital_gap_eV": 3.63, "zero_point_energy_kJ_per_mol": 296.6, "entropy_at_298_K_J_per_mol_K": 485, "strongest_harmonic_infrared_bands_[cm⁻¹,km/mol]": [[386, 61], [481, 172], [851, 77], [858, 197], [1261, 43]], "atoms_Å": "Sc 0.000 0.000 0.000; C -3.226 -2.067 -0.386; Si -1.415 -2.315 0.094; C -0.671 -3.560 -1.122; C -1.368 -3.105 1.811; H -3.317 -1.636 -1.385; H -3.752 -3.027 -0.383; H -3.742 -1.403 0.311; H 0.370 -3.789 -0.880; H -1.234 -4.498 -1.085; H -0.706 -3.193 -2.150; H -1.903 -4.060 1.800; H -1.839 -2.469 2.563; H -0.342 -3.297 2.132; Cl 1.918 -0.109 1.230; Cl -0.729 1.422 -1.630"}}, {"species": "ScCl2", "name": "scandium dichloride", "formula": "Cl2Sc", "spin": "doublet", "⟨S²⟩_in_ωB97M-V": 0.751, "starts_relaxed": {"by the learned potential": 8, "by DFT, until clearly higher": 3}, "in_PBE0-D3(BJ)": {"bonds_to_the_centre": [{"ligand": "Cl", "count": 2, "distances_Å": {"Sc–Cl": 2.284}, "bond_order": 0.89, "relaxed_force_constant_N_per_m": 189, "ligand's_intrinsic_charge_e": -0.49}], "angles_degrees": {"Cl–Sc–Cl": [135]}, "centre's_charge_e": {"intrinsic": 0.98, "Bader": 1.46}, "centre's_intrinsic_spin_population": 1.03, "dipole_moment_D": 3.52, "highest_filled_level_eV": -5.46, "orbital_gap_eV": 2.85, "zero_point_energy_kJ_per_mol": 5.2, "entropy_at_298_K_J_per_mol_K": 300, "strongest_harmonic_infrared_bands_[cm⁻¹,km/mol]": [[350, 75], [462, 177]], "atoms_Å": "Sc 0.000 0.000 0.000; Cl 2.242 -0.283 -0.335; Cl -1.872 -0.150 -1.300"}}, {"species": "SiMe3", "name": "trimethylsilyl radical", "formula": "C3H9Si", "smiles": "C[Si](C)C", "spin": "doublet", "⟨S²⟩_in_ωB97M-V": 0.751}], "run_times": ["search over shapes, conformers and spins, with the learned potential OrbMol-v2, 3 runs (3 to 16 atoms): 13 to 52 s each on 4 vCPUs (AMD EPYC).", "PBE0-D3(BJ) relaxations and vibrations, in the DFT code (16 atoms): 238 s on 8 vCPUs (AMD EPYC).", "single points in four functionals, with PBE0's charges and bond orders, in the DFT code (16 atoms): 369 s on 8 vCPUs (AMD EPYC).", "PBE0-D3(BJ) relaxations and vibrations, in the DFT code, 2 runs (3 to 13 atoms): 36 to 293 s each on 4 vCPUs (AMD EPYC).", "single points in four functionals, with PBE0's charges and bond orders, in the DFT code, 2 runs (3 to 13 atoms): 38 to 111 s each on 4 vCPUs (AMD EPYC).", "CCSD(T) in a triple-zeta basis, and MP2 in a quadruple-zeta one, in the DFT code, 2 runs (13 to 16 atoms): 49 to 342 s each on 16 vCPUs (AMD EPYC).", "CCSD(T) in a triple-zeta basis, and MP2 in a quadruple-zeta one, in the DFT code (3 atoms): 61 s on 4 vCPUs (AMD EPYC).", "PBE0-D3(BJ) single points of the two unrelaxed fragments, in the DFT code (3 atoms): 14 s on 4 vCPUs (AMD EPYC)."]}